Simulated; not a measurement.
{"formula": "Li3VO4·8H2O", "space_group": "P1", "property": "piezoelectric response", "method": {"name": "r²SCAN+rVV10, from the Berry phases and stresses of strained cells, the Born charges and the vibrations at Γ, at 0 K, with the response to a field in r²SCAN", "program": "dft", "known_error": "In our tests of r²SCAN on three crystals like wurtzite, d₃₃ was 2 to 20% from the measured one, and a soft crystal's coefficients, or those whose electrons' and atoms' parts largely cancel, can be much further off."}, "notes": ["The H nuclei's zero-point motion is left out, and can change the response greatly where a hydrogen bond is short or a group of atoms turns easily.", "The coefficients are the independent ones of one domain, in Voigt's notation, with x along a and y in the plane of a and b. e is for a held strain, and d for a free crystal. Both change sign in the inverted crystal.", "The remaining notes are on the crystal's structure and ground state.", "In a chromate or an alkali metal's vanadate, the gap in r²SCAN+rVV10 can be too wide, as four were by 15 to 23% in our tests."], "structure": {"cell": {"a": 5.859, "b": 6.448, "c": 7.229, "alpha": 88.92, "beta": 89.54, "gamma": 88.95}, "sites": [["Li", "1a", 0, 0, 0], ["Li", "1a", 0.0929, 0.6165, 0.4833], ["Li", "1a", 0.5005, 0.1096, 0.7679], ["V", "1a", 0.5861, 0.4913, 0.2692], ["O", "1a", 0.0109, 0.4978, 0.7251], ["O", "1a", 0.0135, 0.911, 0.4967], ["O", "1a", 0.0862, 0.1641, 0.2063], ["O", "1a", 0.0871, 0.7135, 0.0332], ["O", "1a", 0.166, 0.1067, 0.7874], ["O", "1a", 0.4223, 0.5956, 0.4433], ["O", "1a", 0.523, 0.6169, 0.0643], ["O", "1a", 0.523, 0.2338, 0.25], ["O", "1a", 0.5633, 0.9733, 0.5354], ["O", "1a", 0.5668, 0.4042, 0.7547], ["O", "1a", 0.6655, -0.0041, 0.9816], ["O", "1a", 0.8719, 0.5117, 0.3106], ["H", "1a", 0.0373, 0.5794, 0.8374], ["H", "1a", 0.0469, 0.9996, 0.3866], ["H", "1a", 0.1147, 0.0334, 0.6757], ["H", "1a", 0.1188, 0.2533, 0.7661], ["H", "1a", 0.2513, 0.1968, 0.2172], ["H", "1a", 0.2521, 0.6789, 0.0523], ["H", "1a", 0.4992, 0.482, 0.6482], ["H", "1a", 0.4997, 0.8379, 0.5005], ["H", "1a", 0.538, 0.486, 0.8683], ["H", "1a", 0.541, 0.0693, 0.4269], ["H", "1a", 0.6115, 0.0846, 0.086], ["H", "1a", 0.6153, 0.8529, 0.0143], ["H", "1a", 0.8461, 0.9268, 0.5139], ["H", "1a", 0.8467, 0.4645, 0.73], ["H", "1a", 1.0018, 0.2916, 0.2442], ["H", "1a", 1.0032, 0.6399, 0.1337]], "relaxed_in": "r²SCAN+rVV10", "starting_structure": "a calculated one from the Materials Project"}, "values": {"largest_longitudinal_e_C_per_m2": 0.26, "largest_longitudinal_d_pC_per_N": 6.4, "largest_shear_d_pC_per_N": 9.2, "size_of_hydrostatic_d_pC_per_N": 3.5, "largest_longitudinal_g_mV_m_per_N": 138, "largest_thickness_coupling_k2_percent": 2.4, "largest_shear_thickness_coupling_k2_percent": 2.3, "largest_clamped_film_e31f_C_per_m2": 0.14, "largest_harvesting_figure_GPa": 0.41, "e_C_per_m2": {"e11": 0.13, "e12": 0.09, "e13": 0.12, "e14": -0.02, "e15": -0.1, "e16": -0.03, "e21": -0.09, "e22": -0.08, "e23": -0.07, "e24": 0.01, "e25": -0.02, "e26": 0.05, "e31": -0.03, "e32": -0.02, "e33": -0.07, "e34": -0.06, "e35": 0.06, "e36": 0.01}, "d_pC_per_N": {"d11": 1.2, "d12": 0.3, "d13": 1.3, "d14": -1.5, "d15": -8.2, "d16": -2.5, "d21": -0.8, "d22": -0.6, "d23": -0.5, "d24": 1.0, "d25": -2.1, "d26": 4.2, "d31": -0.1, "d32": 0.5, "d33": -1.2, "d34": -4.6, "d35": 5.4, "d36": 0.5}}, "ground_state": {"method": "r²SCAN+rVV10", "program": "dft", "energy_above_hull_meV_per_atom": 0, "magnetic_order": "none"}, "notes_on_the_results": {"notes": ["Elastic constants, with the atoms free and no field: C₁₁ = 72.3, C₁₂ = 30.0, C₁₃ = 29.3, C₂₂ = 61.8, C₂₃ = 36.8, C₃₃ = 61.1, C₄₄ = 13.0, C₅₅ = 11.9 and C₆₆ = 13.1 GPa, among others.", "The longitudinal e is largest in size along (x, y, z) = (−0.74, 0.30, 0.60), at −0.26 C/m². Of that, −0.16 comes from the electrons with the atoms held, and −0.10 from the atoms' shifts, to which the vibration at 3191 cm⁻¹ (95% H, by kinetic energy) gives −0.08.", "A plate's most nearly longitudinal thickness vibration has a coupling k² of up to 2.4%, with the plate's normal along (x, y, z) = (−0.70, 0.29, 0.65). Along it, the static permittivity with the cell held is 5.1, and the stiffness against stretching is 61 GPa. A shear thickness vibration's k² is up to 2.3%, with the normal along (x, y, z) = (−0.98, −0.12, 0.18). Its motion is along (x, y, z) = (0.10, 0.25, 0.96), with an e of 0.12 C/m² in size and a stiffness at zero field of 12.6 GPa. The static permittivity along that normal is 5.0.", "In a film that its substrate holds in the plane, the transverse coefficient e₃₁,f, which is the charge on its faces for a stretch in the plane, is up to 0.14 C/m² in size, with the film's normal along (x, y, z) = (−0.64, −0.18, 0.75). With that normal, e₃₁,f is +0.14 C/m² for a stretch along (x, y, z) = (0.76, −0.07, 0.64), against +0.03 for one across that. Of the +0.14, +0.18 comes from the electrons with the atoms held, and −0.04 from the atoms' shifts. The harvesting figure e₃₁,f²/ε is up to 0.41 GPa, with the normal along (x, y, z) = (0.94, 0.07, 0.34), where the film's relative permittivity is 5.1.", "In size, the largest longitudinal d is 6.4 pC/N, along (x, y, z) = (−0.71, 0.18, 0.68). The largest voltage coefficient g of a plate with electrodes on its faces, which is d over the free crystal's permittivity, both along its normal, is 138 mV m/N, along (x, y, z) = (−0.71, 0.17, 0.68). The largest shear coefficient of any cut is 9.2 pC/N in size, with the field along (x, y, z) = (0.98, 0.14, −0.14), and the shear in a plane that contains the field. The hydrostatic coefficient, which is the polarisation that an equal pressure on all sides gives, is 3.5 pC/N in size."]}, "run_times": {"this_property": ["r²SCAN+rVV10 finite-difference Γ-point phonons with their ground state (32 atoms, 36 k-points): 9.9 min on 16 vCPUs (AMD EPYC).", "r²SCAN DFPT permittivity and Born charges with their ground state (32 atoms, 36 k-points, further k-points of its own for the field's response): 15 s on 16 vCPUs (AMD EPYC).", "r²SCAN+rVV10 single point with Berry-phase polarisation, 13 runs (32 atoms, 80 k-points): 10 to 14 s each on 16 vCPUs (AMD EPYC), summing to 2.5 min.", "Together these used 3.4 vCPU-hours."]}}